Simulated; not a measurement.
{"formula": "CdPb2O2At2", "space_group": "C2/m", "property": "refractive index and optical absorption", "method": {"name": "r²SCAN with spin–orbit coupling, by independent particles, with the shift that would give HSE06's gap without the coupling, and without excitons, local fields or phonons", "program": "dft", "known_error": "In our tests it missed 15 measured gaps of compounds of Tl, Pb or Bi by 0.4 eV on average, mostly too low, and eight refractive indices were 4% too high."}, "notes": ["Each transition is smeared by 0.1 eV, which limits how well an onset is placed.", "Local fields would lower the index and the absorption most for light polarised perpendicular to its layers. In our tests on four layered semiconductors, that index less the one within the layers was 0.2 to 0.6 too high, so a large birefringence may be half the real one, and a small one many times too small or of the wrong sign.", "In our tests on five halides of Tl or Pb, HSE06's gap with the coupling was 0.4 to 1.0 eV narrower than the measured one.", "The remaining notes are on the crystal's structure and ground state.", "Nearly all the compounds of At from which the hull is built are copies of like elements' compounds, so a missing competing phase is likelier than usual.", "Spin–orbit coupling, left out unless a result names it, is strong in At. In our r²SCAN tests it raised four astatides' formation energies by 0.2 eV per At atom, lowered KAtF₄'s by as much, and narrowed the astatides' gaps by up to 0.9 eV.", "The gap of an oxide of Zn, Cd, In or tetravalent Sn in r²SCAN+rVV10 is often half the real one.", "With spin–orbit coupling a gap in r²SCAN+rVV10 is usually too narrow, so it needn't be nearer the real one than the gap without."], "caution": "Some of these results are doubtful; see the notes after them.", "values": {"refractive_index_at_long_wavelengths": 2.68, "electronic_permittivity": 7.2, "refractive_index_at_589_nm": 3.17, "refractive_index_at_589_nm_by_polarisation": {"nearly perpendicular to the ab plane": 2.83, "along b": 3.14, "at 4° from a": 3.5}, "birefringence_at_long_wavelengths": 0.291, "birefringence_at_589_nm": 0.675, "abbe_number": null, "onset_of_direct_absorption_at_1_per_μm_eV": 2.03, "onset_above_band_gap_eV": 0.18, "onset_of_direct_absorption_at_10_per_μm_eV": 2.53, "direct_absorption_at_589_nm_per_μm": 1.9, "efficiency_of_an_ideal_solar_cell_0.5_μm_thick_by_direct_absorption_percent": 20.4}, "structure": {"cell": {"a": 12.588, "b": 4.073, "c": 8.519, "beta": 121.94}, "sites": [["Cd", "2a", 0, 0, 0], ["Pb", "4i", 0.1967, 0, 0.795], ["O", "4i", 0.1909, 0, 0.0588], ["At", "4i", 0.4285, 0, 0.6766]], "relaxed_in": "r²SCAN+rVV10", "starting_structure": "a guess, made by putting other elements into another crystal's structure, with its cell estimated from like compounds, by learned potentials and a fit to DFT's volumes"}, "ground_state": {"method": "r²SCAN+rVV10", "program": "dft", "energy_above_hull_meV_per_atom": 2, "magnetic_order": "none"}, "notes_on_the_results": {"notes": ["Every transition is moved up by 0.35 eV, which without the coupling would make the least direct gap 2.73 eV, as in HSE06. The coupling narrows r²SCAN's least direct gap by 0.79 eV, to 1.59 eV, which the shift makes 1.94 eV. It narrows r²SCAN's band gap by 0.71 eV, and the same change turns the 2.57 eV in HSE06 into 1.85 eV.", "The absorption at 589 nm is rough: near that height above the edge, a sum on this k-mesh without the coupling is up to 50% off the converged absorption. The absorption that is given below without the coupling is the converged one.", "Some polarisation reaches 1 per μm at 1.96 eV, and at 2.42 eV all of them do, a spread of 0.46 eV. The first polarisation lies at 7° from a and the last nearly perpendicular to the ab plane, 86° apart.", "Up to 9 eV, the mean ε₂, smoothed by 0.1 eV, has peaks of 9.4 at 3.7 eV and 7.3 at 6.2 eV.", "Light of 589 nm lies above the direct gap, so the index there is the real part of a complex one, which we haven't tested and which can change fast with the wavelength. The mean index rises by 0.2874 from 656 to 486 nm, for an Abbe number of 7.5, which doesn't count, since the crystal absorbs at or near those wavelengths.", "Sunlight (AM1.5G) offers 18.1 mA/cm² above the band gap of 1.85 eV, of which a film 500 nm thick on a mirror, with no reflection at its front, absorbs 14.3 by direct transitions. With only the radiative loss of a perfect absorber with that gap, a film's efficiency would be 20.4%.", "Without the coupling, by the same functional and shift, absorption would reach 1 per μm at 2.88 eV, which is 0.31 eV above its band gap of 2.57 eV; the spread between polarisations would be 0.32 eV; the index at 589 nm would be 2.76; a film's efficiency would be 5.8%."]}, "run_times": {"this_property": ["r²SCAN single point, 2 runs (7 atoms): 10 s (60 k-points) and 24 s (200 k-points) on 4 vCPUs (Intel Xeon).", "r²SCAN single point with band energies, 4 runs (7 atoms, 60 k-points): from 15 s (bands at 11 k-points) to 29 s (bands at 106 k-points) on 4 vCPUs (Intel Xeon), summing to 80 s.", "HSE06 single point with band energies (7 atoms, 72 k-points, bands at 6 k-points): 53 s on 16 vCPUs (Intel Xeon).", "r²SCAN+SOC single point with band energies (7 atoms, 60 k-points, with a search for the band edges over many further k-points): 4.0 min on 16 vCPUs (Intel Xeon).", "r²SCAN+SOC single point with independent-particle optics (7 atoms, 108 k-points, 2,916-point k-mesh for the optics, 68 empty bands): 31 min on 32 vCPUs (Intel Xeon).", "r²SCAN single point with independent-particle optics (7 atoms, 108 k-points, 2,916-point k-mesh for the optics, 34 empty bands): 3.2 min on 16 vCPUs (Intel Xeon).", "r²SCAN single point with independent-particle optics (7 atoms, 108 k-points, 34 empty bands, k·p interpolation between the k-points): 10 min on 4 vCPUs (Intel Xeon).", "Together these used 19 vCPU-hours."]}}